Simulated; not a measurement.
{"subject": "Diffusion of one Cu adatom on two layers of pseudomorphic Ni on Cu(111)", "series": ["Adatoms on two layers of pseudomorphic Ni on Cu(111), in which the adatom changes", "Cu adatoms on Cu(111), with a pseudomorphic cap beneath them, in which the cap changes"], "substrate": "The cell has Cu₄₈Ni₃₂ and one adatom, in 10.08 × 10.08 Å at 60°, and is 23.7 Å high. It was cut from the fcc crystal (a = 3.564 Å in PBEsol), with close-packed rows along x, and its lowest 32 atoms are held. The added element's arrangement is a chosen model, begun on the sites that continue the metal's own stacking, and wasn't compared with others, such as mixed, clustered or misfitted ones. In PBEsol the slab's moments of over 0.3 μB are all parallel. The clean slab was relaxed in each semilocal method, also from one random shake, which found nothing lower by over 0.02 eV. No other reconstruction was tried, whatever the real face does.", "method": {"PBEsol": "Plane-wave PAW in the DFT code, with a cutoff of 420 eV (the middle of a smooth one), 3 × 3 k-points centred on Γ, Gaussian smearing of 0.15 eV extrapolated to zero, and a dipole correction. Spin is collinear, with a free moment. Each site and saddle is converged to 0.03 eV/Å on DFT's own forces, and each saddle's DFT curvature along its path is negative or nearly zero, unless a doubt says otherwise. Forces had an SCF tolerance of 1e-6 eV an atom, which is looser than the default. Each energy had the default, and the program's search for lower electronic states. In a magnetic slab that search keeps the order of the slab's moments.", "r²SCAN+rVV10": "Converged in the same way at its own lattice constant (-0.1%), with a cutoff of 510 eV. Its points began at PBEsol's, and it had no search of its own for other sites or paths.", "RPBE": "Converged in the same way at its own lattice constant (+3.1%), with a cutoff of 420 eV. Its points began at PBEsol's, and it had no search of its own for other sites or paths.", "search": "The learned potential PET-OMat-S v1.0.0 and then PET-MAD-S v1.6.0, corrected to this case's 9 PBEsol points, proposed the structures. From 6 unlike places it found 2 sites and traced 1 path between sites, and 4 exchanges with one surface atom, of which DFT followed the lowest if it came within about 0.6 eV of the hops. Every energy here is DFT's, but which sites a saddle joins, and the stability of each point in other directions, rest on that corrected potential. An exchange that DFT didn't follow can still end far below the adatom's lowest site.", "left_out": "The energies have no zero-point or thermal part, and no spin–orbit coupling. The cell is neutral, and the surface has no defects but those named."}, "known_errors": ["No measurement on a strained, capped, alloyed or partly covered metal was compared. Against 87 measured barriers on flat faces, mostly of metals, r²SCAN+rVV10's median error is 26% (0.08 eV), more often too high than too low, which misses our mark of 20%. Between cases that share an adatom or a substrate and differ by over 0.1 eV, it has the right order in 169 of 186 pairs, with a mean error of 47% of the mean difference. The measurements have errors too, and those of different laboratories sometimes differ severalfold. On the 67 that all three have, the median errors are 25% in r²SCAN+rVV10, 26% in PBEsol and 19% in RPBE.", "Against 26 measured adsorption energies of metal atoms, nearly all on metals, r²SCAN+rVV10's median error is 26% (0.53 eV; always guessing the measured median gives 15%), and it binds too strongly in 21. That misses our mark of 10%.", "A harder search from other starts, begun on another potential, was made for 24 random cases of this sort. It changed none of 31 barriers by over 0.03 eV, and 2 more had a value in only one of the searches. Rearranged structures are only met by chance, and it met one over 0.1 eV below the usual search's lowest in 1 of those cases. In one its lowest site was 1.6 eV (20%) higher.", "In 15 random cases on flat metals, two more layers with a finer k-mesh and more vacuum changed barriers by a mean of 0.01 eV (2% of their mean size) and at most 0.03 eV, and adsorption energies by a mean of 0.04 eV (1% or less of their mean size) and at most 0.14 eV. In 1 case the larger cell gave no barrier. In one more the two cells' lowest sites were unlike structures, 2.8 eV apart.", "In 11 random cases on flat metals, a wider cell changed barriers by a mean of 0.01 eV (3% of their mean size) and at most 0.07 eV, and adsorption energies by a mean of 0.04 eV (1% of their mean size) and at most 0.11 eV. In one more the two cells' lowest sites were unlike structures, 1.1 eV apart."], "meanings": "An adsorption energy is from the clean slab and the free atom, and is negative where the atom binds. A barrier for hopping is the highest saddle on the lowest route that was found from the adatom's lowest site to a copy of it, less that site's energy. A structure counts as rearranged, and not as a site, if an atom of the slab has left its place, or if the adatom lies over 2 Å below where it would touch the slab from above (by covalent radii).", "energies_eV": {"barrier for hopping, in the easiest direction": {"PBEsol": 0.07, "r²SCAN+rVV10": 0.081, "RPBE": 0.065}, "adsorption energy": {"PBEsol": -3.405, "r²SCAN+rVV10": -3.309, "RPBE": -2.551}}, "agreement_between_methods": ["The barrier for hopping spans 0.016 eV among these 3 methods, or 22% of their mean size.", "The adsorption energy spans 0.854 eV among these 3 methods, or 28% of their mean size.", "They agree on the sign of each energy that more than one of them gives."], "rates_per_second": {"about": "At 25, 100, 250 and 400 °C, for crossing one copy of that saddle from the site that its barrier counts from, by transition-state theory with no tunnelling or recrossing. Every method takes PBEsol's prefactors, which treat the adatom alone, on a held slab, as a quantum harmonic oscillator. The prefactors haven't been checked against measurements, and an error of 0.1 eV in a barrier changes a rate 49-fold at 25 °C and 5.6-fold at 400 °C.", "hopping, in the easiest direction": {"prefactor": "2.0e12, 2.0e12, 2.0e12, 2.0e12 (from vibrations of 2.8, 2.8 and 5.9 THz at the site, and 3.8 and 5.9 THz across the saddle)", "note": "The barrier is under 3 kT from 25 °C in PBEsol and RPBE, and from 100 °C in r²SCAN+rVV10. The motion is then no longer by separate hops, and the rate is only a scale.", "PBEsol": "1.3e11, 2.3e11, 4.3e11, 6.1e11", "r²SCAN+rVV10": "8.8e10, 1.6e11, 3.4e11, 5.1e11", "RPBE": "1.6e11, 2.7e11, 4.8e11, 6.7e11", "fastest_over_slowest": "1.9, 1.6, 1.4, 1.3"}}, "routes_in_PBEsol": {"barrier for hopping, in the easiest direction": "Routes of this height span the whole plane. On the corrected potential one of them has 2 moves, of 1.5 and 1.5 Å, and advances by (-2.5, 0.0) Å."}, "sites_and_saddles_in_PBEsol": {"lowest site": {"place": "an fcc hollow (above no atom of the second layer)", "nearest_neighbours_A": "3 Ni at 2.33", "height_over_the_clean_slab's_outermost_atom_A": 1.77, "most_displaced_atom_of_the_slab": "Ni, by 0.05 Å", "adatom's_Bader_charge_e": 0.07, "adatom's_Hirshfeld_moment_muB_along_the_top_layer's": 0.03, "change_in_the_work_function_eV": -0.39, "atoms_around_the_adatom_A": "Cu 0.00 0.00 0.00; Ni 1.30 -0.75 -1.79; Ni 0.00 1.50 -1.79; Ni -1.30 -0.75 -1.79; Ni 2.51 1.45 -1.76; Ni 0.00 -2.90 -1.76; Ni -2.51 1.45 -1.76; Ni 1.26 0.73 -3.71; Ni -1.26 0.73 -3.71; Ni 0.00 -1.46 -3.71"}, "saddle of the hop": {"energy_over_the_lowest_site_eV": 0.07, "place": "a bridge", "nearest_neighbours_A": "2 Ni at 2.27, 1 Ni at 2.69", "height_over_the_clean_slab's_outermost_atom_A": 1.76, "most_displaced_atom_of_the_slab": "Ni, by 0.12 Å", "adatom's_Bader_charge_e": 0.07, "adatom's_Hirshfeld_moment_muB_along_the_top_layer's": 0.02, "change_in_the_work_function_eV": -0.38, "adatom's_rough_share_of_the_motion_along_the_path": 0.97, "atoms_around_the_adatom_A": "Cu 0.00 0.00 0.00; Ni -0.71 1.16 -1.82; Ni 0.65 -1.20 -1.82; Ni 1.80 1.04 -1.70; Ni -1.87 -1.08 -1.71; Ni 0.59 3.27 -1.76; Ni 3.13 -1.12 -1.76; Ni 0.59 0.34 -3.70; Ni -3.19 1.07 -1.76; Ni -0.67 -3.30 -1.76; Ni -0.67 -1.85 -3.70; Ni -1.93 0.34 -3.70; Ni -1.93 3.28 -1.77; Ni 1.87 -3.31 -1.77"}, "other site 1": {"energy_over_the_lowest_site_eV": 0.021, "place": "an hcp hollow (above an atom of the second layer)", "nearest_neighbours_A": "1 Ni at 2.33, 2 Ni at 2.34", "height_over_the_clean_slab's_outermost_atom_A": 1.78, "most_displaced_atom_of_the_slab": "Ni, by 0.05 Å", "adatom's_Bader_charge_e": 0.07, "adatom's_Hirshfeld_moment_muB_along_the_top_layer's": 0.02, "change_in_the_work_function_eV": -0.38, "atoms_around_the_adatom_A": "Cu 0.00 0.00 0.00; Ni 0.00 -1.50 -1.79; Ni 1.30 0.75 -1.79; Ni -1.30 0.75 -1.79; Ni -2.51 -1.45 -1.77; Ni 2.51 -1.45 -1.77; Ni 0.00 2.90 -1.77; Ni 0.00 0.00 -3.71"}}, "clean_surface": {"work_function_eV": {"PBEsol": 5.16, "r²SCAN+rVV10": 4.86, "RPBE": 4.74}, "top_layer's_d_band_centre_from_the_Fermi_level_eV": {"PBEsol": {"Ni": -1.44}}, "largest_Hirshfeld_moment_of_an_atom_muB": {"PBEsol": 0.65, "r²SCAN+rVV10": 0.86, "RPBE": 0.72}}, "free_atom": {"moment_muB": {"PBEsol": 1.0, "r²SCAN+rVV10": 1.0, "RPBE": 1.0}}, "run_times": ["r²SCAN+rVV10 relaxation of a bulk metal in the DFT code (1 atoms): 8 s on 8 vCPUs (AMD EPYC).", "r²SCAN+rVV10 relaxation of a clean slab (80 atoms): 562 s on 16 vCPUs (AMD EPYC).", "PBEsol relaxation of a bulk metal in the DFT code (1 atoms): 7 s on 8 vCPUs (AMD EPYC).", "PBEsol relaxation of a clean slab, 2 runs (80 atoms): 41 to 238 s each on 16 vCPUs (AMD EPYC).", "search for sites and paths on the learned potential PET-OMat-S v1.0.0 (81 atoms): 106 s on 8 vCPUs (AMD EPYC).", "PBEsol single points that steer the search in the DFT code, 3 runs (81 atoms): 109 to 142 s each on 16 vCPUs (AMD EPYC).", "search for sites and paths on the learned potential PET-MAD-S v1.6.0, corrected to the DFT points so far, 2 runs (81 atoms): 202 to 406 s each on 8 vCPUs (AMD EPYC).", "PBEsol points that settle a minimum, and its search for lower states, in the DFT code, 2 runs (81 atoms): 290 to 355 s each on 16 vCPUs (AMD EPYC).", "PBEsol points that settle a saddle, and its search for lower states, in the DFT code (81 atoms): 337 s on 16 vCPUs (AMD EPYC).", "PBEsol single point of a clean slab, with the search for lower states, in the DFT code (80 atoms): 325 s on 16 vCPUs (AMD EPYC).", "PBEsol states of a free atom in the DFT code (1 atoms): 11 s on 8 vCPUs (AMD EPYC).", "PBEsol single points for the adatom's vibrations in the DFT code, 2 runs (81 atoms): 435 to 493 s each on 16 vCPUs (AMD EPYC).", "r²SCAN+rVV10 single point of a clean slab, with the search for lower states, in the DFT code (80 atoms): 905 s on 16 vCPUs (AMD EPYC).", "r²SCAN+rVV10 states of a free atom in the DFT code (1 atoms): 30 s on 8 vCPUs (AMD EPYC).", "r²SCAN+rVV10 points that settle a minimum, and its search for lower states, in the DFT code, 2 runs (81 atoms): 795 to 927 s each on 16 vCPUs (AMD EPYC).", "r²SCAN+rVV10 points that settle a saddle, and its search for lower states, in the DFT code (81 atoms): 1,019 s on 16 vCPUs (AMD EPYC).", "RPBE relaxation of a bulk metal in the DFT code (1 atoms): 6 s on 8 vCPUs (AMD EPYC).", "RPBE relaxation of a clean slab, 2 runs (80 atoms): 49 to 241 s each on 16 vCPUs (AMD EPYC).", "RPBE single point of a clean slab, with the search for lower states, in the DFT code (80 atoms): 284 s on 16 vCPUs (AMD EPYC).", "RPBE states of a free atom in the DFT code (1 atoms): 11 s on 8 vCPUs (AMD EPYC).", "RPBE points that settle a minimum, and its search for lower states, in the DFT code, 2 runs (81 atoms): 409 to 443 s each on 16 vCPUs (AMD EPYC).", "RPBE points that settle a saddle, and its search for lower states, in the DFT code (81 atoms): 480 s on 16 vCPUs (AMD EPYC)."]}